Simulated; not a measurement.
{"formula": "Rb2Fe2US4", "space_group": "C2/m", "property": "relaxed structure and formation energy", "method": {"name": "r²SCAN", "program": "dft", "known_error": "On compounds of Pa to Cm in our tests, with or without rVV10, it missed over 50 measured formation enthalpies by 0.07 to 0.08 eV per atom and 147 volumes by 2.2% on average. Its competing phases and elements may have used any of our builds. Put on one zero, their energies agreed within 0.13 meV per atom in nine of ten, but about one magnetic run in fifty ended in another state."}, "notes": ["A learned potential took the relaxation's first steps, and DFT finished it. No distortion of lower symmetry was looked for, except any that an order of spins or orbitals brings, so the crystal may be unstable against one.", "The values with spin–orbit coupling rest on a further run, with no atom moved and the spins started along c. All the others leave it out. With Pa to Cm we haven't tested the coupling's effect on the formation energy against measurement, and it can differ much between functionals and between programs.", "The hull is built from a list of measured and predicted phases of these elements, in the same method. Most of those were relaxed by a learned potential and then loosely by DFT, which in a few left the potential's cell as it was.", "In our tests the cohesive energies of 22 transition metals missed by 0.4 eV per atom on average, and a compound carries its elements' errors in proportion.", "In our tests the cohesive energies of Th to Cm missed by up to 1 eV per atom.", "The states at the Fermi level are averaged over about 0.1 eV.", "A label such as S1 counts that element's sites, in the structure's order.", "Our list of phases has no other structure of this formula, so none was compared.", "A partly filled 5f shell has several states in r²SCAN, and a calculation can end in one that is up to 0.1 eV per atom above the lowest, with another gap and another ranking of the magnetic orders. In our tests, r²SCAN's volumes for metals with moments on uranium ran from 4% too small to 7% too large.", "The moments on uranium are the spins alone, without the orbital moment, which opposes the spin and is usually as large or larger. The real moments on uranium, and their order, may be quite different, and in many such metals they vanish.", "Uranium has no stable isotope, so this crystal is radioactive.", "r²SCAN can give a metal moments that are too large, or that the real one lacks, and can choose the wrong order.", "r²SCAN puts the magnetic metals Cr, Fe and Co too low in energy beside many of their compounds, so this crystal's energy above the hull may be too high."], "caution": "Some of these results are doubtful; see the notes after them.", "structure": {"cell": {"a": 14.491, "b": 3.853, "c": 8.054, "beta": 109.2}, "sites": [["Rb", "4i", 0.1335, 0, 0.5474], ["Fe", "4i", 0.3122, 0, 0.0243], ["U", "2a", 0, 0, 0], ["S", "4i", 0.2005, 0, 0.1742], ["S", "4i", 0.4706, 0, 0.2248]], "relaxed_in": "r²SCAN", "before_relaxation": {"source": "a calculated one from the Alexandria database", "left_out_as_compressed": true, "compared_with": "the relaxed cell, which is over 3% larger"}}, "values": {"formation_energy_eV_per_atom": -1.236, "energy_above_hull_meV_per_atom": 52, "cohesive_energy_eV_per_atom": 4.36, "band_gap_eV": 0.0, "states_at_fermi_level_per_eV_per_atom": 0.22, "unenhanced_sommerfeld_coefficient_mJ_per_K2_per_mol_of_atoms": 0.52, "density_g_per_cm3": 5.07, "volume_Å3_per_atom": 23.6, "magnetic_order": "ferrimagnetic", "kind_of_order_is_decided_in_this_method": true, "net_moment_μB_per_formula_unit": 4.0, "formation_energy_with_spin_orbit_eV_per_atom": -1.232, "band_gap_with_spin_orbit_eV": 0.0, "states_at_fermi_level_with_spin_orbit_per_eV_per_atom": 0.25, "dimensions_of_bonding": 3, "is_polar": false, "nearest_neighbours_Å": {"Fe–S": 2.32, "U–S": 2.77, "Rb–S": 3.31}, "neighbours": {"Rb": "7 S at 3.31 to 3.46 Å", "Fe": "4 S (1 at 2.32, 1 at 2.33 and 2 at 2.47 Å) and 2 Fe at 2.58 Å [FeS₄ tetrahedron, angles 102 to 115°]", "U": "6 S (4 at 2.77 and 2 at 2.78 Å) [US₆ octahedron]", "S1": "3 Fe (1 at 2.32 and 2 at 2.47 Å), 1 U at 2.78 Å and 3 Rb (2 at 3.31 and 1 at 3.45 Å)", "S2": "1 Fe at 2.33 Å, 2 U at 2.77 Å and 4 Rb (2 at 3.34 and 2 at 3.46 Å)"}, "shortest_distances_of_other_pairs_Å": {"Fe–U": 3.39, "Rb–Rb": 3.69, "Rb–Fe": 3.8, "U–U": 3.85}, "lowest_mixture_of_other_formulas": [{"formula": "Rb2US3", "space_group": "C2/m", "share_of_atoms": 0.476, "formation_energy_eV_per_atom": -1.717, "structure_is_by_analogy": true}, {"formula": "RbFe2S3", "space_group": "Cmcm", "share_of_atoms": 0.286, "formation_energy_eV_per_atom": -0.931, "structure_is_from": "the Materials Project"}, {"formula": "Fe", "share_of_atoms": 0.127}, {"formula": "RbU2S4", "space_group": "P2/m", "share_of_atoms": 0.111, "formation_energy_eV_per_atom": -1.839, "structure_is_from": "Alexandria"}], "energy_above_that_mixture_meV_per_atom": 52}, "notes_on_the_results": {"notes": ["Through its 4 S, Fe shares edges with 2 Fe and 2 U, and corners with 2 Fe (Fe–S–Fe 102°) and 1 U. Through its 6 S, U shares edges with 4 Fe and 2 U, and corners with 2 Fe. That count leaves out Rb.", "The formation energy is relative to bcc Rb, ferromagnetic bcc Fe, α-U and orthorhombic S₈.", "It has no gap, as the valence and conduction bands overlap, by at least 0.50 eV. DFT can miss strong correlation in the 5f bands of uranium, so the real states at the Fermi level may be quite different.", "With spin–orbit coupling it has no gap, as the valence and conduction bands, of both spins together, overlap by at least 0.47 eV. Without it there is none, as they overlap by at least 0.50 eV. The two overlaps come from different k-points, so a change in them needn't all be the coupling's."]}, "run_times": {"relaxation_and_ground_state": ["The learned potential PET-OMat, first guess at the structure, which DFT may not use (9 atoms): 11 s on 4 vCPUs (Intel Xeon).", "r²SCAN single point, 2 runs (9 atoms): 21 s (225 k-points, light settings) and 34 s (60 k-points, spin-polarised) on 4 vCPUs (Intel Xeon).", "r²SCAN single point, 9 runs (spin-polarised): from 11 s (18 atoms, 120 k-points, light settings) to 1.8 min (18 atoms, 120 k-points) on 16 vCPUs, summing to 5.7 min.", "r²SCAN relaxation, 4 runs (spin-polarised): from 82 s (9 atoms, 200 k-points, 6 steps) to 10 min (18 atoms, 120 k-points, 7 steps) on 16 vCPUs, summing to 25 min.", "r²SCAN single point, 8 runs (spin-polarised): from 15 s (9 atoms, 225 k-points, light settings) to 3.0 min (9 atoms, 480 k-points) on 16 vCPUs, summing to 9.3 min.", "r²SCAN single point with band energies, 3 runs (9 atoms, 480 k-points, spin-polarised): from 59 s (bands at 42 k-points) to 2.5 min (bands at 301 k-points) on 16 vCPUs, summing to 5.0 min.", "r²SCAN single point with density of states (9 atoms, 96 k-points, 768-point k-mesh for the density of states, spin-polarised): 42 s on 16 vCPUs (Intel Xeon).", "r²SCAN+SOC single point with density of states (9 atoms, 96 k-points, 768-point k-mesh for the density of states): 48 s on 16 vCPUs (Intel Xeon).", "r²SCAN+SOC single point with band energies (9 atoms, 96 k-points, bands at 19 k-points): 28 s on 16 vCPUs (Intel Xeon).", "Together these used 13 vCPU-hours."]}}